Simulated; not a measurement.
{"formula": "HfNi4Sn", "space_group": "F-43m", "property": "relaxed structure and formation energy", "method": {"name": "r²SCAN", "program": "dft", "known_error": "On magnetic metals in our tests, it missed measured formation enthalpies by 0.08 eV per atom and volumes by 2% on average. Its competing phases and elements may have used any of our builds. Put on one zero, their energies agreed within 0.13 meV per atom in nine of ten, but about one magnetic run in fifty ended in another state."}, "notes": ["A learned potential took the relaxation's first steps, and DFT finished it. No distortion of lower symmetry was looked for, except any that an order of spins or orbitals brings, so the crystal may be unstable against one.", "The values with spin–orbit coupling rest on a further run, with no atom moved and the spins started along c. All the others leave it out.", "The hull is built from a list of measured and predicted phases of these elements, in the same method. Most of those were relaxed by a learned potential and then loosely by DFT, which in a few left the potential's cell as it was.", "In our tests the cohesive energies of 22 transition metals missed by 0.4 eV per atom on average, and a compound carries its elements' errors in proportion.", "The states at the Fermi level are averaged over about 0.1 eV.", "The formation energy is relative to hcp Hf, ferromagnetic fcc Ni and grey Sn.", "Our list of phases has no other structure of this formula, so none was compared.", "r²SCAN puts grey tin, the reference for Sn, about 0.1 eV per atom too far below white tin, the metal (against the real difference in Mehl et al., arXiv:2010.07168). So a metal's formation energy can be about 0.1 eV too high for each Sn atom, as our fit to measured intermetallics also finds, with a wide scatter. That changes its energy above the hull only where elemental Sn is a competing phase."], "caution": "Some of these results are doubtful; see the notes after them.", "structure": {"cell": {"a": 6.841}, "sites": [["Hf", "4a", 0, 0, 0], ["Ni", "16e", 0.6254, 0.6254, 0.6254], ["Sn", "4c", 0.25, 0.25, 0.25]], "relaxed_in": "r²SCAN", "before_relaxation": {"source": "a calculated one from the Alexandria database", "space_group": "F-43m", "cell": {"a": 6.909}, "sites": [["Hf", "4a", 0, 0, 0], ["Ni", "16e", 0.6255, 0.6255, 0.6255], ["Sn", "4c", 0.25, 0.25, 0.25]]}}, "values": {"formation_energy_eV_per_atom": -0.356, "energy_above_hull_meV_per_atom": 56, "cohesive_energy_eV_per_atom": 5.06, "band_gap_eV": 0.0, "states_at_fermi_level_per_eV_per_atom": 0.67, "unenhanced_sommerfeld_coefficient_mJ_per_K2_per_mol_of_atoms": 1.58, "density_g_per_cm3": 11.04, "volume_Å3_per_atom": 13.34, "magnetic_order": "ferromagnetic", "kind_of_order_is_decided_in_this_method": false, "net_moment_μB_per_formula_unit": 0.41, "formation_energy_with_spin_orbit_eV_per_atom": -0.356, "band_gap_with_spin_orbit_eV": 0.0, "states_at_fermi_level_with_spin_orbit_per_eV_per_atom": 0.66, "dimensions_of_bonding": 3, "is_polar": false, "nearest_neighbours_Å": {"Ni–Ni": 2.41, "Hf–Ni": 2.84, "Ni–Sn": 2.84}, "neighbours": {"Hf": "12 Ni at 2.84 Å and 4 Sn at 2.96 Å", "Ni": "6 Ni (3 at 2.41 and 3 at 2.43 Å), 3 Hf at 2.84 Å and 3 Sn at 2.84 Å [icosahedron]", "Sn": "12 Ni at 2.84 Å and 4 Hf at 2.96 Å"}, "lowest_mixture_of_other_formulas": [{"formula": "HfNi3", "space_group": "P6_3/mmc", "share_of_atoms": 0.625, "formation_energy_eV_per_atom": -0.501}, {"formula": "Ni6Sn5", "space_group": "C2/c", "share_of_atoms": 0.344, "formation_energy_eV_per_atom": -0.226, "structure_is_from": "our own calculations"}, {"formula": "HfNiSn", "space_group": "F-43m", "share_of_atoms": 0.031, "formation_energy_eV_per_atom": -0.681, "structure_is_from": "the Materials Project"}], "energy_above_that_mixture_meV_per_atom": 56}, "notes_on_the_results": {"notes": ["The magnetic order is undecided, since the lowest states are too close to rank with confidence. DFT often gives a metal weak moments that the real one lacks, so this one's may not be real."]}, "run_times": {"relaxation_and_ground_state": ["r²SCAN single point, 13 runs: from 7 s (6 atoms, 432 k-points, light settings) to 69 s (12 atoms, 216 k-points, spin-polarised, light settings) on 4 vCPUs (AMD EPYC), summing to 5.6 min.", "r²SCAN relaxation (6 atoms, 8×8×8 k-mesh, spin-polarised, 5 steps): 25 s on 4 vCPUs (AMD EPYC).", "r²SCAN single point with band energies (6 atoms, 10×10×10 k-mesh, bands at 108 k-points, spin-polarised): 35 s on 4 vCPUs (AMD EPYC).", "r²SCAN single point with density of states (6 atoms, 6×6×6 k-mesh, 12×12×12 k-mesh for the density of states, spin-polarised): 19 s on 4 vCPUs (AMD EPYC).", "r²SCAN+SOC single point with density of states (6 atoms, 6×6×6 k-mesh, 12×12×12 k-mesh for the density of states): 25 s on 16 vCPUs (AMD EPYC).", "Together these used 34 vCPU-minutes."]}}